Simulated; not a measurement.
{"formula": "C40H16Br2N8O2", "space_group": "C2", "property": "relaxed structure and formation energy", "method": {"name": "r²SCAN+rVV10", "program": "dft", "known_error": "On molecular and organic crystals with hydrogen in our tests, none with a Hubbard U, it put 14 formation energies 0.1 eV per atom below their measured enthalpies, and made volumes 5% too small, on average. Its competing phases and elements may have used any of our builds. Put on one zero, their energies agreed within 0.13 meV per atom in nine of ten, but about one magnetic run in fifty ended in another state."}, "notes": ["The hull is built from a list of measured and predicted phases of these elements, in the same method. Most of those were relaxed by a learned potential and then loosely by DFT, which in a few left the potential's cell as it was.", "The formation energy leaves out zero-point energy, which matters with so much hydrogen.", "The cohesive energy is relative to free atoms, and not to free molecules.", "An organic compound can lie far above the hull and still keep, since its bonds change only over high barriers.", "The groups are judged by their atoms' distances, and leave out bonds to metals.", "A label such as C1 counts that element's sites, in the structure's order.", "The formation energy is relative to graphite, H₂ molecules, O₂ molecules, N₂ molecules and solid Br₂.", "Our list of phases has no other structure of this formula, so none was compared."], "caution": "Some of these results are doubtful; see the notes after them.", "values": {"formation_energy_eV_per_atom": 0.127, "energy_above_hull_meV_per_atom": 369, "cohesive_energy_eV_per_atom": 5.65, "band_gap_eV": 0.98, "gap_is_direct": true, "least_direct_gap_eV": 0.98, "density_g_per_cm3": 1.64, "volume_Å3_per_atom": 11.94, "magnetic_order": "none", "covalent_groups_of_non_metals_per_formula_unit": {"C20H12Br2O2": 1, "C10H2N4": 2}, "dimensions_of_bonding": 0, "is_polar": true, "nearest_neighbours_Å": {"H–O": 0.98, "C–H": 1.08, "C–N": 1.15, "C–O": 1.35, "C–C": 1.37, "C–Br": 1.9}, "neighbours": {"C1, C4, C10, C11, C12, C16 and C17": "3 C at 1.39 to 1.48 Å", "C2, C5, C7, C9, C14, C15 and C19": "1 H at 1.08 to 1.09 Å and 2 C at 1.37 to 1.42 Å (C–C–C 119 to 121°)", "C3": "1 O at 1.35 Å and 2 C at 1.39 and 1.42 Å", "C6, C8, C18 and C20": "1 N at 1.15 to 1.16 Å and 1 C at 1.42 Å (N–C–C 177 to 179°)", "C13": "2 C at 1.37 and 1.41 Å (122° apart) and 1 Br at 1.90 Å", "H1, H3, H4, H5, H6, H7 and H8": "1 C at 1.08 to 1.09 Å", "H2": "1 O at 0.98 Å, facing 1 N at 1.77 Å (O–H···N 173°)", "O": "1 H at 0.98 Å and 1 C at 1.35 Å", "N1, N2, N3 and N4": "1 C at 1.15 to 1.16 Å", "Br": "1 C at 1.90 Å"}, "lowest_mixture_of_other_formulas": [{"formula": "C", "share_of_atoms": 0.559}, {"formula": "NH4Br", "space_group": "P-43m", "share_of_atoms": 0.176, "formation_energy_eV_per_atom": -0.6, "structure_is_from": "the Materials Project"}, {"formula": "NH4CH2O2N", "space_group": "Ibam", "share_of_atoms": 0.162, "formation_energy_eV_per_atom": -0.731, "structure_is_from": "the Materials Project"}, {"formula": "C3H6N6", "space_group": "P2_1/c", "share_of_atoms": 0.073, "formation_energy_eV_per_atom": -0.23}, {"formula": "N2", "space_group": "P4_2/mnm", "share_of_atoms": 0.029, "formation_energy_eV_per_atom": -0.047, "structure_is_from": "the Materials Project"}], "energy_above_that_mixture_meV_per_atom": 369}, "structure": {"cell": {"a": 26.279, "b": 7.173, "c": 8.774, "beta": 100.85}, "sites": [["C", "4c", 0.0285, 0, 0.0074], ["C", "4c", 0.0417, 0.8378, 0.2622], ["C", "4c", 0.0509, 0.0845, 0.8934], ["C", "4c", 0.0615, 0.9215, 0.1389], ["C", "4c", 0.0739, 0.7793, 0.3949], ["C", "4c", 0.0873, 0.2886, 0.4325], ["C", "4c", 0.0904, 0.4132, 0.1767], ["C", "4c", 0.0929, 0.5453, 0.9235], ["C", "4c", 0.1051, 0.0782, 0.8996], ["C", "4c", 0.116, 0.3448, 0.3188], ["C", "4c", 0.1165, 0.9295, 0.1511], ["C", "4c", 0.1192, 0.4793, 0.0701], ["C", "4c", 0.1279, 0.7985, 0.4077], ["C", "4c", 0.1371, 0.0032, 0.026], ["C", "4c", 0.1494, 0.8674, 0.2885], ["C", "4c", 0.1707, 0.3381, 0.3549], ["C", "4c", 0.1739, 0.4772, 0.1076], ["C", "4c", 0.1959, 0.2659, 0.5007], ["C", "4c", 0.1993, 0.4046, 0.2487], ["C", "4c", 0.204, 0.5516, 0.0036], ["H", "4c", 0.0003, 0.821, 0.2522], ["H", "4c", 0.0373, 0.2093, 0.6948], ["H", "4c", 0.0485, 0.414, 0.1505], ["H", "4c", 0.0585, 0.7192, 0.4901], ["H", "4c", 0.121, 0.1382, 0.8051], ["H", "4c", 0.1787, 0.0041, 0.0329], ["H", "4c", 0.1911, 0.8761, 0.2978], ["H", "4c", 0.2411, 0.4035, 0.2761], ["O", "4c", 0.0193, 0.1765, 0.7794], ["N", "4c", 0.0655, 0.2484, 0.5299], ["N", "4c", 0.0709, 0.594, 0.8035], ["N", "4c", 0.2154, 0.2069, 0.6201], ["N", "4c", 0.2292, 0.6146, 0.9217], ["Br", "4c", 0.1704, 0.7211, 0.5961]], "relaxed_in": "r²SCAN+rVV10", "before_relaxation": {"source": "a measured one from the Crystallography Open Database", "space_group": "C2", "cell": {"a": 26.349, "b": 7.36, "c": 8.807, "beta": 101.07}, "sites": [["C", "4c", 0.0285, 0, 0.0079], ["C", "4c", 0.0414, 0.8377, 0.2612], ["C", "4c", 0.0508, 0.0841, 0.897], ["C", "4c", 0.0611, 0.9209, 0.1386], ["C", "4c", 0.0735, 0.7779, 0.3927], ["C", "4c", 0.087, 0.2844, 0.4325], ["C", "4c", 0.0899, 0.4115, 0.1766], ["C", "4c", 0.0923, 0.5455, 0.9237], ["C", "4c", 0.1046, 0.0798, 0.9043], ["C", "4c", 0.1157, 0.3434, 0.3177], ["C", "4c", 0.1156, 0.9286, 0.1524], ["C", "4c", 0.1186, 0.4778, 0.0723], ["C", "4c", 0.1272, 0.7961, 0.4055], ["C", "4c", 0.1363, 0.0038, 0.0294], ["C", "4c", 0.1484, 0.8649, 0.2895], ["C", "4c", 0.1698, 0.338, 0.3536], ["C", "4c", 0.173, 0.4762, 0.1096], ["C", "4c", 0.1957, 0.2654, 0.5011], ["C", "4c", 0.1984, 0.4047, 0.2493], ["C", "4c", 0.2035, 0.5516, 0.0034], ["H", "4c", 0.0051, 0.8232, 0.2515], ["H", "4c", 0.0345, 0.195, 0.7092], ["H", "4c", 0.0532, 0.4125, 0.152], ["H", "4c", 0.0596, 0.7248, 0.4742], ["H", "4c", 0.119, 0.1297, 0.8224], ["H", "4c", 0.1726, 0.0014, 0.0338], ["H", "4c", 0.1849, 0.8706, 0.2995], ["H", "4c", 0.2351, 0.4015, 0.2733], ["O", "4c", 0.019, 0.1759, 0.7827], ["N", "4c", 0.0658, 0.2435, 0.5285], ["N", "4c", 0.0709, 0.5944, 0.8057], ["N", "4c", 0.2151, 0.2095, 0.6183], ["N", "4c", 0.2281, 0.6124, 0.9239], ["Br", "4c", 0.17, 0.7184, 0.5935]]}}, "measured": ["Measured at 120 K: a = 26.349 Å, b = 7.360 Å, c = 8.807 Å and β = 101.07° (Imai et al., CrystEngComm, 2009; COD 7200504). The relaxed volume is 3.1% smaller. In the measured cell, the relaxed fractional coordinates put every atom but H within 0.05 Å of its measured place, and every H within 0.19 Å. A measured place of H is often rough, above all where it was found with X-rays, which hardly see H and put it too near the atom that it is bonded to. One C atom's nearest N in the measured crystal lies at 1.13 Å, and in the relaxed one those two lie 1.16 Å apart. Either the calculation or the measurement may be at fault, since published coordinates are often much less sure than the cell."], "notes_on_the_results": {"notes": ["DFT reaches this structure both by itself and after a learned potential has taken the relaxation's first steps. No distortion of lower symmetry was looked for, except any that an order of spins or orbitals brings, so the crystal may be unstable against one.", "The strongest bonds, judged by their lengths, form separate C₂₀H₁₂O₂Br₂ and C₁₀H₂N₄ groups, and the shortest contact between those is H–N at 1.77 Å. Between atoms other than H it is O–N at 2.74 Å.", "No moments survive from a start with parallel spins.", "The band gap is direct, at Γ. The valence bands are as high at the zone-boundary point k = (1, 0, 0), to within 0.01 eV. Here k is in the reciprocal axes of the conventional cell.", "In our tests on crystals of molecules, so narrow a gap in r²SCAN+rVV10 was typically 25 to 40% narrower than HSE06's, which may itself be too narrow."]}, "run_times": {"relaxation_and_ground_state": ["The learned potential PET-MAD, first guess at the structure, which DFT may not use (68 atoms): 49 s on 4 vCPUs (AMD EPYC).", "r²SCAN+rVV10 single point, 2 runs (68 atoms, 15 k-points, spin-polarised): 26 to 38 s each on 16 vCPUs.", "r²SCAN+rVV10 relaxation, 5 runs (68 atoms): from 26 s (15 k-points, 7 steps) to 2.1 min (24 k-points, 11 steps) on 16 vCPUs, summing to 4.5 min.", "r²SCAN+rVV10 single point with band energies, 2 runs (68 atoms, 36 k-points): 57 s (bands at 12 k-points) and 64 s (bands at 66 k-points) on 16 vCPUs.", "Together these used 2.1 vCPU-hours."]}}